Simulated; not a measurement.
{"formula": "MgZn3S4", "space_group": "P-43m", "property": "Seebeck coefficient against doping and temperature", "of": {"carriers": "holes"}, "method": {"name": "Boltzmann equation at a constant relaxation time, on HSE06's bands with spin–orbit coupling, as our own script fitted them to its levels and r²SCAN's", "program": "The DFT code and BoltzTraP2 26.3.1"}, "notes": ["BoltzTraP2 interpolated the bands from 105 k-points that symmetry leaves distinct, and misses further points near the edges by about 2 meV.", "Each mass is that of one parabolic band with as many holes and the same conductivity or Seebeck coefficient.", "While one sign of carrier conducts, the coefficient depends on how the relaxation time changes with energy, and not on its length. The second set of values has scattering in proportion to the density of states, which in doped crystals missed measurements by more, nearly always falling short, and sometimes had the wrong sign.", "Doping only moves the Fermi level in the static crystal's bands, which is crude at 10²¹ per cm³. Phonon drag and polarons are left out, and whether the crystal can be so doped or so heated isn't calculated.", "The remaining notes are on the crystal's structure and ground state.", "The gap in r²SCAN is typically 20 to 30% too narrow, by our tests."], "caution": "Some of these results are doubtful; see the notes after them.", "structure": {"cell": {"a": 5.458}, "sites": [["Mg", "1a", 0, 0, 0], ["Zn", "3c", 0, 0.5, 0.5], ["S", "4e", 0.2562, 0.2562, 0.2562]], "relaxed_in": "r²SCAN", "starting_structure": "a calculated one from the Materials Project"}, "values": {"net_doping_per_cm3": [1e+18, 1e+19, 1e+20, 1e+21], "seebeck_coefficient_microvolt_per_K": {"300 K": [593, 397, 214, 77], "600 K": [702, 504, 310, 137], "900 K": [760, 562, 365, 180]}, "seebeck_coefficient_with_scattering_by_density_of_states_microvolt_per_K": {"300 K": [512, 317, 147, 51], "600 K": [631, 433, 244, 95], "900 K": [696, 498, 303, 132]}, "conductivity_over_relaxation_time_1e18_per_ohm_m_s": {"300 K": [0.028, 0.28, 2.7, 28], "600 K": [0.028, 0.28, 2.8, 28], "900 K": [0.028, 0.28, 2.8, 28]}, "fermi_level_below_the_valence_band_top_eV": {"300 K": [-0.11, -0.04, 0.03, 0.16], "600 K": [-0.28, -0.16, -0.03, 0.14], "900 K": [-0.47, -0.29, -0.11, 0.11]}, "conductivity_mass_in_electron_masses": {"300 K": [1.0, 1.0, 1.0, 1.0], "600 K": [1.0, 1.0, 1.0, 1.0], "900 K": [1.0, 1.0, 1.0, 1.0]}, "seebeck_mass_in_electron_masses": {"300 K": [2.2, 2.2, 2.3, 2.7], "600 K": [2.5, 2.5, 2.6, 2.7], "900 K": [2.6, 2.6, 2.6, 2.7]}, "highest_power_factor_over_relaxation_time_1e10_W_per_m_K2_s": {"300 K": 18, "600 K": 53, "900 K": 90}, "doping_at_that_power_factor_per_cm3": {"300 K": 6e+20, "600 K": 1e+21, "900 K": 1e+21}, "seebeck_coefficient_at_that_power_factor_microvolt_per_K": {"300 K": 104, "600 K": 137, "900 K": 180}, "gap_of_these_bands_eV": 3.55}, "ground_state": {"method": "r²SCAN", "program": "dft", "energy_above_hull_meV_per_atom": 19, "magnetic_order": "none"}, "notes_on_the_results": {"notes": ["The bands are r²SCAN's, corrected by a fit to HSE06's own levels at 53 k-points. Near the edges the fit misses a point that is left out of it by about 2 meV, on average.", "The bands have a gap of 3.55 eV, against a gap of 2.92 eV in r²SCAN with spin–orbit coupling.", "Within 0.3 eV of their top, the valence bands have maxima at Γ (one valley, shared by 2 bands) and at Γ (one valley, 0.08 eV lower).", "The highest power factor is sought among the dopings of 10¹⁷ to 10²¹ per cm³ that give the coefficient the carriers' own sign, and leave the Fermi level within 0.5 eV of the gap. At 600 and 900 K it is still rising at one of those limits."], "on_the_method": {"known_error": "In our only tests with gaps over 1 eV in r²SCAN, on three oxides and TiCoSb, whose gaps reach 2.2 eV, it fell short of all 14 measured coefficients, typically by a third."}}, "run_times": {"this_property": ["r²SCAN+SOC single point with band energies, 2 runs (8 atoms, 54 k-points): 14 s (bands at 6 k-points) and 20 s (bands at 19 k-points) on 4 vCPUs (AMD EPYC).", "r²SCAN+SOC single point with band energies, 2 runs (8 atoms, 54 k-points): 15 s (bands at 53 k-points) and 25 s (bands at 57 k-points) on 16 vCPUs (AMD EPYC).", "Gaussian-process model of a hybrid's correction to the bands, 3 runs: 1 s each on 4 vCPUs (AMD EPYC), summing to 3 s.", "HSE06+SOC single point with band energies, 2 runs (8 atoms, 32 k-points, light settings): 3.1 min (bands at 27 k-points) and 3.2 min (bands at 20 k-points) on 16 vCPUs (AMD EPYC).", "BoltzTraP2, band interpolation and Boltzmann transport (8 atoms, 24 bands, 105 irreducible k-points): 5 s on 4 vCPUs (AMD EPYC).", "BoltzTraP2, band interpolation and search for valleys (8 atoms, 24 bands, 105 irreducible k-points): 2 s on 4 vCPUs (AMD EPYC).", "Together these used 1.9 vCPU-hours."]}}